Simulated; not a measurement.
{"material": "amorphous Ta₀.₈Nd₀.₂O₂.₃ on 4H-SiC", "family": "amorphous insulators on GaN and silicon carbide", "design": {"channel": "4H-SiC", "host": "Ta", "guest": "Nd", "share": 0.2, "nitrogen": 0}, "what": "one periodic stack of amorphous Ta₀.₈Nd₀.₂O₂.₃ and 4H-SiC(0001), with two interfaces", "formula": "Nd6Ta24C120H24O81Si120", "method": "Quenched from the melt with the learned potential PET-MAD, and partly relaxed in r²SCAN (our DFT code) with the channel's inner planes held. The barriers use this stack's line-up, HSE06 edges for the channel, and dielectric-dependent PBE0 edges for the vibrating glass. The channel is two mirrored halves, whose backs are capped with hydrogen and face each other across a gap.", "check_against_measurements": {"summary": "Barriers for holes were compared with 18 photoemission values from three groups, mostly of simple oxides on GaN. A change of insulator within one group's values was 0.63 eV off, against 1.03 eV for predicting no change, but among the metal oxides alone it was hardly better than predicting no change. Barriers for electrons failed the same check (1.6 eV off, no better than no change), and oxynitrides, the interface's own dipole and the other properties are unchecked.", "properties": {"barrier for holes": {"bar": "missed, with an error in a change of 0.63 eV, where 0.5 was allowed and predicting no change gives 1.03", "least_change_taken_as_resolved": "0.65 eV"}}, "failed": {"barrier for electrons": "an error in a change of 1.63 eV, against a bar of 0.50 and 1.60 for predicting no change"}}, "known_limit": "Against 12 measured cases on GaN and SiC, ten of this method's conduction edges were within about 0.8 eV, as often high as low. MgO's was about 3 eV too low, and that of an oxide of Al and Ti 1.5 eV too high. So a change in the barrier for electrons between insulators was no better than predicting none. Where our DFT code holds a lanthanide's 4f shell in the core, it uses pslibrary's PAW files with an added f projector. That projector was set by agreement with VASP, so a repeat in VASP isn't wholly independent.", "caveats": ["The learned potential treated Nd as La. DFT has Nd with its 4f shell in the core, so the edges leave out any 4f levels.", "By our own rule, a cell is partly crystallised if its cations' strongest Bragg peak is over half a perfect crystal's. Glassy ones have 0.15 to 0.4 of it, and some lie between.", "The hybrid's gaps of these glasses can miss those of real films by about 2 eV either way. Silica's is 9.9 eV against a measured 8.9 (Afanas'ev and Stesmans, 2000), and MgO's barriers on GaN are 2.3 eV for holes and 0.1 for electrons, against a measured 1.2 and 2.8 (Supardan and colleagues, 2019)."], "quench_ps": 13.8, "partly_crystallised": false, "strongest_bragg_peak_of_the_cations": 0.231, "barriers_ev": {"electrons": 0.244, "holes": 2.252}, "r2scan_gap_at_one_k_point_ev": 2.376, "largest_force_left_ev_angstrom": 0.069, "structure_from_learned_potential": {"lattice_angstrom": [[9.228, 5.328, 0.0], [-9.228, 5.328, 0.0], [0.0, 0.0, 46.734]], "sites_fractional": [["Si", 0.0, 0.5052, 0.5862], ["Si", 0.1709, 0.8457, 0.5883], ["Si", 0.0013, 0.0059, 0.5849], ["Si", 0.1654, 0.3376, 0.5844], ["Si", 0.3273, 0.6705, 0.5873], ["Si", 0.3308, 0.1718, 0.5865], ["Si", 0.5004, 0.5129, 0.5891], ["Si", 0.6709, 0.8398, 0.5859], ["Si", 0.5038, 0.0033, 0.5861], ["Si", 0.6634, 0.3374, 0.5887], ["Si", 0.8357, 0.6743, 0.5858], ["Si", 0.8365, 0.1721, 0.5853], ["C", 0.1648, 0.6748, 0.5733], ["C", 0.3379, 0.0069, 0.5734], ["C", 0.1664, 0.1712, 0.5717], ["C", 0.3332, 0.5059, 0.5735], ["C", 0.4997, 0.8342, 0.5735], ["C", 0.4995, 0.3417, 0.575], ["C", 0.6675, 0.6718, 0.5731], ["C", 0.8346, 0.0053, 0.5717], ["C", 0.6685, 0.1733, 0.5737], ["C", 0.8307, 0.5027, 0.5742], ["C", 0.0033, 0.8396, 0.5727], ["C", 0.9995, 0.3387, 0.5719], ["Si", 0.1664, 0.6686, 0.5329], ["Si", 0.334, 0.0007, 0.5329], ["Si", 0.1666, 0.1672, 0.532], ["Si", 0.3339, 0.5013, 0.5329], ["Si", 0.4996, 0.8329, 0.5328], ["Si", 0.5001, 0.3353, 0.5335], ["Si", 0.6663, 0.6672, 0.5327], ["Si", 0.8334, 0.0007, 0.532], ["Si", 0.6669, 0.1682, 0.5328], ["Si", 0.8324, 0.5, 0.5331], ["Si", 0.001, 0.8342, 0.5325], ["Si", 0.9998, 0.3341, 0.5321], ["C", 0.1667, 0.5, 0.5192], ["C", 0.3333, 0.8333, 0.5192], ["C", 0.1667, 1.0, 0.5192], ["C", 0.3333, 0.3333, 0.5192], ["C", 0.5, 0.6667, 0.5192], ["C", 0.5, 0.1667, 0.5192], ["C", 0.6667, 0.5, 0.5192], ["C", 0.8333, 0.8333, 0.5192], ["C", 0.6667, 1.0, 0.5192], ["C", 0.8333, 0.3333, 0.5192], ["C", 0.0, 0.6667, 0.5192], ["C", 0.0, 0.1667, 0.5192], ["Si", 0.1667, 0.5, 0.4786], ["Si", 0.3333, 0.8333, 0.4786], ["Si", 0.1667, 1.0, 0.4786], ["Si", 0.3333, 0.3333, 0.4786], ["Si", 0.5, 0.6667, 0.4786], ["Si", 0.5, 0.1667, 0.4786], ["Si", 0.6667, 0.5, 0.4786], ["Si", 0.8333, 0.8333, 0.4786], ["Si", 0.6667, 1.0, 0.4786], ["Si", 0.8333, 0.3333, 0.4786], ["Si", 0.0, 0.6667, 0.4786], ["Si", 0.0, 0.1667, 0.4786], ["C", 0.1667, 0.6667, 0.4651], ["C", 0.3333, 0.0, 0.4651], ["C", 0.1667, 0.1667, 0.4651], ["C", 0.3333, 0.5, 0.4651], ["C", 0.5, 0.8333, 0.4651], ["C", 0.5, 0.3333, 0.4651], ["C", 0.6667, 0.6667, 0.4651], ["C", 0.8333, 0.0, 0.4651], ["C", 0.6667, 0.1667, 0.4651], ["C", 0.8333, 0.5, 0.4651], ["C", 0.0, 0.8333, 0.4651], ["C", 0.0, 0.3333, 0.4651], ["Si", 0.1667, 0.6667, 0.4247], ["Si", 0.3333, 0.0, 0.4247], ["Si", 0.1667, 0.1667, 0.4247], ["Si", 0.3333, 0.5, 0.4247], ["Si", 0.5, 0.8333, 0.4247], ["Si", 0.5, 0.3333, 0.4247], ["Si", 0.6667, 0.6667, 0.4247], ["Si", 0.8333, 0.0, 0.4247], ["Si", 0.6667, 0.1667, 0.4247], ["Si", 0.8333, 0.5, 0.4247], ["Si", 0.0, 0.8333, 0.4247], ["Si", 0.0, 0.3333, 0.4247], ["C", 1.0, 0.5, 0.4114], ["C", 0.1667, 0.8333, 0.4114], ["C", 0.0, 0.0, 0.4114], ["C", 0.1667, 0.3333, 0.4114], ["C", 0.3333, 0.6667, 0.4114], ["C", 0.3333, 0.1667, 0.4114], ["C", 0.5, 0.5, 0.4114], ["C", 0.6667, 0.8333, 0.4114], ["C", 0.5, 1.0, 0.4114], ["C", 0.6667, 0.3333, 0.4114], ["C", 0.8333, 0.6667, 0.4114], ["C", 0.8333, 0.1667, 0.4114], ["Si", 1.0, 0.5, 0.3709], ["Si", 0.1667, 0.8333, 0.3709], ["Si", 0.0, 0.0, 0.3709], ["Si", 0.1667, 0.3333, 0.3709], ["Si", 0.3333, 0.6667, 0.3709], ["Si", 0.3333, 0.1667, 0.3709], ["Si", 0.5, 0.5, 0.3709], ["Si", 0.6667, 0.8333, 0.3709], ["Si", 0.5, 1.0, 0.3709], ["Si", 0.6667, 0.3333, 0.3709], ["Si", 0.8333, 0.6667, 0.3709], ["Si", 0.8333, 0.1667, 0.3709], ["C", 0.1667, 0.6667, 0.3574], ["C", 0.3333, 0.0, 0.3574], ["C", 0.1667, 0.1667, 0.3574], ["C", 0.3333, 0.5, 0.3574], ["C", 0.5, 0.8333, 0.3574], ["C", 0.5, 0.3333, 0.3574], ["C", 0.6667, 0.6667, 0.3574], ["C", 0.8333, 0.0, 0.3574], ["C", 0.6667, 0.1667, 0.3574], ["C", 0.8333, 0.5, 0.3574], ["C", 0.0, 0.8333, 0.3574], ["C", 0.0, 0.3333, 0.3574], ["H", 0.1667, 0.6667, 0.3345], ["H", 0.3333, 0.0, 0.3345], ["H", 0.1667, 0.1667, 0.3345], ["H", 0.3333, 0.5, 0.3345], ["H", 0.5, 0.8333, 0.3345], ["H", 0.5, 0.3333, 0.3345], ["H", 0.6667, 0.6667, 0.3345], ["H", 0.8333, 0.0, 0.3345], ["H", 0.6667, 0.1667, 0.3345], ["H", 0.8333, 0.5, 0.3345], ["H", 0.0, 0.8333, 0.3345], ["H", 0.0, 0.3333, 0.3345], ["Si", 0.9985, 0.503, 0.9999], ["Si", 0.1714, 0.8329, 0.0008], ["Si", 0.9964, 0.9993, 0.9982], ["Si", 0.1618, 0.333, 0.9969], ["Si", 0.3327, 0.6702, 0.0004], ["Si", 0.3291, 0.1652, 0.9986], ["Si", 0.4934, 0.4957, 0.0022], ["Si", 0.666, 0.8335, 0.0013], ["Si", 0.4993, 0.0035, 0.0015], ["Si", 0.6634, 0.3312, 0.9999], ["Si", 0.8273, 0.6639, 0.0006], ["Si", 0.8295, 0.1662, 0.9998], ["C", 0.1656, 0.666, 0.0143], ["C", 0.3323, 0.0016, 0.014], ["C", 0.1631, 0.167, 0.0119], ["C", 0.3278, 0.4992, 0.0127], ["C", 0.4999, 0.8358, 0.0138], ["C", 0.4968, 0.3304, 0.0134], ["C", 0.6626, 0.6647, 0.0143], ["C", 0.8325, 0.0004, 0.0134], ["C", 0.6654, 0.1676, 0.014], ["C", 0.8297, 0.4989, 0.0131], ["C", 0.9995, 0.832, 0.0118], ["C", 0.9977, 0.334, 0.0123], ["Si", 0.1665, 0.6664, 0.0542], ["Si", 0.333, 0.0005, 0.0541], ["Si", 0.1658, 0.1669, 0.0529], ["Si", 0.3315, 0.4993, 0.0536], ["Si", 0.5001, 0.8338, 0.0542], ["Si", 0.4993, 0.3323, 0.0539], ["Si", 0.6661, 0.6664, 0.0544], ["Si", 0.8338, 0.0005, 0.0538], ["Si", 0.6667, 0.167, 0.0542], ["Si", 0.8326, 0.4996, 0.0538], ["Si", 0.0001, 0.8334, 0.0533], ["Si", 0.0001, 0.3333, 0.0532], ["C", 0.1667, 0.5, 0.0672], ["C", 0.3333, 0.8333, 0.0672], ["C", 0.1667, 1.0, 0.0672], ["C", 0.3333, 0.3333, 0.0672], ["C", 0.5, 0.6667, 0.0672], ["C", 0.5, 0.1667, 0.0672], ["C", 0.6667, 0.5, 0.0672], ["C", 0.8333, 0.8333, 0.0672], ["C", 0.6667, 1.0, 0.0672], ["C", 0.8333, 0.3333, 0.0672], ["C", 0.0, 0.6667, 0.0672], ["C", 0.0, 0.1667, 0.0672], ["Si", 0.1667, 0.5, 0.1078], ["Si", 0.3333, 0.8333, 0.1078], ["Si", 0.1667, 1.0, 0.1078], ["Si", 0.3333, 0.3333, 0.1078], ["Si", 0.5, 0.6667, 0.1078], ["Si", 0.5, 0.1667, 0.1078], ["Si", 0.6667, 0.5, 0.1078], ["Si", 0.8333, 0.8333, 0.1078], ["Si", 0.6667, 1.0, 0.1078], ["Si", 0.8333, 0.3333, 0.1078], ["Si", 0.0, 0.6667, 0.1078], ["Si", 0.0, 0.1667, 0.1078], ["C", 0.1667, 0.6667, 0.1212], ["C", 0.3333, 0.0, 0.1212], ["C", 0.1667, 0.1667, 0.1212], ["C", 0.3333, 0.5, 0.1212], ["C", 0.5, 0.8333, 0.1212], ["C", 0.5, 0.3333, 0.1212], ["C", 0.6667, 0.6667, 0.1212], ["C", 0.8333, 0.0, 0.1212], ["C", 0.6667, 0.1667, 0.1212], ["C", 0.8333, 0.5, 0.1212], ["C", 0.0, 0.8333, 0.1212], ["C", 0.0, 0.3333, 0.1212], ["Si", 0.1667, 0.6667, 0.1616], ["Si", 0.3333, 0.0, 0.1616], ["Si", 0.1667, 0.1667, 0.1616], ["Si", 0.3333, 0.5, 0.1616], ["Si", 0.5, 0.8333, 0.1616], ["Si", 0.5, 0.3333, 0.1616], ["Si", 0.6667, 0.6667, 0.1616], ["Si", 0.8333, 0.0, 0.1616], ["Si", 0.6667, 0.1667, 0.1616], ["Si", 0.8333, 0.5, 0.1616], ["Si", 0.0, 0.8333, 0.1616], ["Si", 0.0, 0.3333, 0.1616], ["C", 1.0, 0.5, 0.175], ["C", 0.1667, 0.8333, 0.175], ["C", 0.0, 0.0, 0.175], ["C", 0.1667, 0.3333, 0.175], ["C", 0.3333, 0.6667, 0.175], ["C", 0.3333, 0.1667, 0.175], ["C", 0.5, 0.5, 0.175], ["C", 0.6667, 0.8333, 0.175], ["C", 0.5, 1.0, 0.175], ["C", 0.6667, 0.3333, 0.175], ["C", 0.8333, 0.6667, 0.175], ["C", 0.8333, 0.1667, 0.175], ["Si", 1.0, 0.5, 0.2155], ["Si", 0.1667, 0.8333, 0.2155], ["Si", 0.0, 0.0, 0.2155], ["Si", 0.1667, 0.3333, 0.2155], ["Si", 0.3333, 0.6667, 0.2155], ["Si", 0.3333, 0.1667, 0.2155], ["Si", 0.5, 0.5, 0.2155], ["Si", 0.6667, 0.8333, 0.2155], ["Si", 0.5, 1.0, 0.2155], ["Si", 0.6667, 0.3333, 0.2155], ["Si", 0.8333, 0.6667, 0.2155], ["Si", 0.8333, 0.1667, 0.2155], ["C", 0.1667, 0.6667, 0.229], ["C", 0.3333, 0.0, 0.229], ["C", 0.1667, 0.1667, 0.229], ["C", 0.3333, 0.5, 0.229], ["C", 0.5, 0.8333, 0.229], ["C", 0.5, 0.3333, 0.229], ["C", 0.6667, 0.6667, 0.229], ["C", 0.8333, 0.0, 0.229], ["C", 0.6667, 0.1667, 0.229], ["C", 0.8333, 0.5, 0.229], ["C", 0.0, 0.8333, 0.229], ["C", 0.0, 0.3333, 0.229], ["H", 0.1667, 0.6667, 0.2519], ["H", 0.3333, 0.0, 0.2519], ["H", 0.1667, 0.1667, 0.2519], ["H", 0.3333, 0.5, 0.2519], ["H", 0.5, 0.8333, 0.2519], ["H", 0.5, 0.3333, 0.2519], ["H", 0.6667, 0.6667, 0.2519], ["H", 0.8333, 0.0, 0.2519], ["H", 0.6667, 0.1667, 0.2519], ["H", 0.8333, 0.5, 0.2519], ["H", 0.0, 0.8333, 0.2519], ["H", 0.0, 0.3333, 0.2519], ["O", 0.2418, 0.2785, 0.7206], ["O", 0.4972, 0.0099, 0.9658], ["Ta", 0.7345, 0.4601, 0.7249], ["O", 0.1618, 0.5355, 0.7236], ["Ta", 0.8547, 0.8327, 0.6479], ["O", 0.6288, 0.4154, 0.7969], ["Ta", 0.5096, 0.8235, 0.7142], ["O", 0.9838, 0.9894, 0.9632], ["O", 0.8489, 0.3346, 0.8241], ["Nd", 0.8102, 0.0111, 0.9286], ["Ta", 0.7615, 0.1513, 0.7554], ["Ta", 0.1498, 0.5488, 0.6502], ["O", 0.3306, 0.9902, 0.8141], ["O", 0.3082, 0.1659, 0.6205], ["O", 0.6325, 0.0955, 0.8504], ["O", 0.523, 0.2546, 0.7133], ["O", 0.4694, 0.8364, 0.8069], ["Nd", 0.148, 0.7609, 0.7193], ["O", 0.1803, 0.7722, 0.7824], ["O", 0.3274, 0.163, 0.9641], ["O", 0.2378, 0.1114, 0.8699], ["O", 0.9028, 0.825, 0.8684], ["O", 0.4918, 0.3954, 0.671], ["O", 0.2659, 0.9261, 0.9154], ["Ta", 0.485, 0.4534, 0.7757], ["O", 0.7531, 0.4386, 0.6856], ["O", 0.4181, 0.1052, 0.6617], ["O", 0.3746, 0.8568, 0.6992], ["O", 0.0007, 0.0095, 0.6201], ["O", 0.6037, 0.514, 0.9127], ["O", 0.0315, 0.0599, 0.905], ["O", 0.1849, 0.8792, 0.6229], ["O", 0.3038, 0.5233, 0.6659], ["O", 0.7071, 0.6982, 0.6705], ["Nd", 0.0254, 0.8301, 0.9324], ["O", 0.4208, 0.8043, 0.7512], ["O", 0.9586, 0.1515, 0.8543], ["Nd", 0.3886, 0.9923, 0.8672], ["O", 0.505, 0.5453, 0.6236], ["O", 0.8433, 0.1631, 0.6206], ["O", 0.788, 0.7837, 0.9173], ["O", 0.7948, 0.2424, 0.9148], ["O", 0.5297, 0.6008, 0.8073], ["O", 0.1216, 0.6658, 0.6728], ["Ta", 0.1226, 0.8385, 0.8164], ["O", 0.5295, 0.9994, 0.6207], ["O", 0.0039, 0.5024, 0.6208], ["Ta", 0.7943, 0.125, 0.8319], ["O", 0.5681, 0.6499, 0.8681], ["O", 0.0018, 0.5199, 0.9652], ["O", 0.694, 0.8584, 0.621], ["O", 0.2277, 0.0224, 0.6988], ["O", 0.6031, 0.5156, 0.7439], ["O", 0.8541, 0.0176, 0.6633], ["O", 0.8995, 0.6124, 0.9031], ["O", 0.8048, 0.6582, 0.9652], ["O", 0.491, 0.4938, 0.9668], ["Ta", 0.0204, 0.1999, 0.648], ["O", 0.7244, 0.91, 0.8348], ["O", 0.1965, 0.8353, 0.9658], ["Ta", 0.6669, 0.0071, 0.6478], ["O", 0.3941, 0.7365, 0.8591], ["O", 0.0235, 0.3503, 0.6678], ["Ta", 0.542, 0.7494, 0.8308], ["O", 0.6577, 0.316, 0.9646], ["Ta", 0.4959, 0.5672, 0.6658], ["Ta", 0.621, 0.1798, 0.9343], ["O", 0.7782, 0.3337, 0.745], ["Nd", 0.0516, 0.4281, 0.929], ["Ta", 0.0401, 0.0284, 0.8625], ["O", 0.5759, 0.0934, 0.7717], ["O", 0.8955, 0.6307, 0.7309], ["Ta", 0.6346, 0.6415, 0.9437], ["O", 0.5704, 0.8509, 0.6712], ["O", 0.4907, 0.6413, 0.7063], ["Ta", 0.3997, 0.6245, 0.8912], ["O", 0.8154, 0.1603, 0.965], ["O", 0.9283, 0.652, 0.8109], ["O", 0.3383, 0.6952, 0.9659], ["O", 0.5053, 0.2089, 0.9096], ["O", 0.5366, 0.972, 0.9171], ["O", 0.8419, 0.6953, 0.6204], ["O", 0.2639, 0.6764, 0.9114], ["Ta", 0.3545, 0.843, 0.9381], ["O", 0.148, 0.3309, 0.6191], ["O", 0.0575, 0.9735, 0.823], ["Ta", 0.2193, 0.0287, 0.6525], ["Ta", 0.3348, 0.1591, 0.7269], ["O", 0.7176, 0.4945, 0.8554], ["Ta", 0.1696, 0.3868, 0.7396], ["Ta", 0.785, 0.4696, 0.8206], ["O", 0.1577, 0.3378, 0.9615], ["Ta", 0.764, 0.6393, 0.885], ["O", 0.9779, 0.2522, 0.7498], ["O", 0.0209, 0.8694, 0.6663], ["O", 0.3014, 0.666, 0.6216], ["O", 0.6496, 0.3308, 0.6244], ["O", 0.6683, 0.8224, 0.9662], ["O", 0.1597, 0.1669, 0.664], ["Nd", 0.2956, 0.2343, 0.921], ["O", 0.1573, 0.7983, 0.852], ["O", 0.8058, 0.1025, 0.792], ["O", 0.379, 0.2605, 0.7672], ["O", 0.3061, 0.9977, 0.75], ["Ta", 0.3897, 0.9212, 0.7792], ["O", 0.2694, 0.4303, 0.8971], ["O", 0.6848, 0.1652, 0.6693], ["Ta", 0.5946, 0.2832, 0.6635], ["O", 0.3134, 0.4713, 0.7685], ["O", 0.6908, 0.003, 0.7281], ["O", 0.5145, 0.7065, 0.9234]]}, "structure_after_r2scan": {"lattice_angstrom": [[9.228, 5.328, 0.0], [-9.228, 5.328, 0.0], [0.0, 0.0, 46.734]], "sites_fractional": [["Si", 0.0009, 0.5017, 0.5865], ["Si", 0.1711, 0.8407, 0.5878], ["Si", 0.0014, 0.002, 0.5845], ["Si", 0.1664, 0.3339, 0.5844], ["Si", 0.3283, 0.6668, 0.5874], ["Si", 0.3309, 0.1671, 0.5866], ["Si", 0.5012, 0.5071, 0.5883], ["Si", 0.6712, 0.8356, 0.5855], ["Si", 0.5046, 0.9995, 0.586], ["Si", 0.6639, 0.333, 0.5884], ["Si", 0.8365, 0.6706, 0.5853], ["Si", 0.8373, 0.1683, 0.5853], ["C", 0.1655, 0.6709, 0.5734], ["C", 0.3384, 0.0033, 0.5735], ["C", 0.1672, 0.1681, 0.5718], ["C", 0.3339, 0.5026, 0.5736], ["C", 0.4999, 0.8308, 0.5735], ["C", 0.4997, 0.3369, 0.575], ["C", 0.6679, 0.668, 0.5729], ["C", 0.8348, 0.0019, 0.5717], ["C", 0.6692, 0.1698, 0.5737], ["C", 0.8316, 0.4993, 0.5744], ["C", 0.0038, 0.8363, 0.5725], ["C", 0.0004, 0.3357, 0.5722], ["Si", 0.1664, 0.6678, 0.533], ["Si", 0.3342, 0.0002, 0.5329], ["Si", 0.1667, 0.1667, 0.532], ["Si", 0.3338, 0.5007, 0.5329], ["Si", 0.4994, 0.8322, 0.5328], ["Si", 0.5, 0.3342, 0.5334], ["Si", 0.6663, 0.6666, 0.5326], ["Si", 0.8335, 0.0002, 0.5319], ["Si", 0.6671, 0.1676, 0.5328], ["Si", 0.8326, 0.4993, 0.5331], ["Si", 0.0011, 0.8338, 0.5324], ["Si", 0.9998, 0.3336, 0.5322], ["C", 0.1667, 0.5, 0.5192], ["C", 0.3333, 0.8333, 0.5192], ["C", 0.1667, 1.0, 0.5192], ["C", 0.3333, 0.3333, 0.5192], ["C", 0.5, 0.6667, 0.5192], ["C", 0.5, 0.1667, 0.5192], ["C", 0.6667, 0.5, 0.5192], ["C", 0.8333, 0.8333, 0.5192], ["C", 0.6667, 1.0, 0.5192], ["C", 0.8333, 0.3333, 0.5192], ["C", 0.0, 0.6667, 0.5192], ["C", 0.0, 0.1667, 0.5192], ["Si", 0.1667, 0.5, 0.4786], ["Si", 0.3333, 0.8333, 0.4786], ["Si", 0.1667, 1.0, 0.4786], ["Si", 0.3333, 0.3333, 0.4786], ["Si", 0.5, 0.6667, 0.4786], ["Si", 0.5, 0.1667, 0.4786], ["Si", 0.6667, 0.5, 0.4786], ["Si", 0.8333, 0.8333, 0.4786], ["Si", 0.6667, 1.0, 0.4786], ["Si", 0.8333, 0.3333, 0.4786], ["Si", 0.0, 0.6667, 0.4786], ["Si", 0.0, 0.1667, 0.4786], ["C", 0.1667, 0.6667, 0.4651], ["C", 0.3333, 0.0, 0.4651], ["C", 0.1667, 0.1667, 0.4651], ["C", 0.3333, 0.5, 0.4651], ["C", 0.5, 0.8333, 0.4651], ["C", 0.5, 0.3333, 0.4651], ["C", 0.6667, 0.6667, 0.4651], ["C", 0.8333, 0.0, 0.4651], ["C", 0.6667, 0.1667, 0.4651], ["C", 0.8333, 0.5, 0.4651], ["C", 0.0, 0.8333, 0.4651], ["C", 0.0, 0.3333, 0.4651], ["Si", 0.1667, 0.6667, 0.4247], ["Si", 0.3333, 0.0, 0.4247], ["Si", 0.1667, 0.1667, 0.4247], ["Si", 0.3333, 0.5, 0.4247], ["Si", 0.5, 0.8333, 0.4247], ["Si", 0.5, 0.3333, 0.4247], ["Si", 0.6667, 0.6667, 0.4247], ["Si", 0.8333, 0.0, 0.4247], ["Si", 0.6667, 0.1667, 0.4247], ["Si", 0.8333, 0.5, 0.4247], ["Si", 0.0, 0.8333, 0.4247], ["Si", 0.0, 0.3333, 0.4247], ["C", 1.0, 0.5, 0.4114], ["C", 0.1667, 0.8333, 0.4114], ["C", 0.0, 0.0, 0.4114], ["C", 0.1667, 0.3333, 0.4114], ["C", 0.3333, 0.6667, 0.4114], ["C", 0.3333, 0.1667, 0.4114], ["C", 0.5, 0.5, 0.4114], ["C", 0.6667, 0.8333, 0.4114], ["C", 0.5, 1.0, 0.4114], ["C", 0.6667, 0.3333, 0.4114], ["C", 0.8333, 0.6667, 0.4114], ["C", 0.8333, 0.1667, 0.4114], ["Si", 1.0, 0.5, 0.3709], ["Si", 0.1667, 0.8333, 0.3709], ["Si", 0.0, 0.0, 0.3709], ["Si", 0.1667, 0.3333, 0.3709], ["Si", 0.3333, 0.6667, 0.3709], ["Si", 0.3333, 0.1667, 0.3709], ["Si", 0.5, 0.5, 0.3709], ["Si", 0.6667, 0.8333, 0.3709], ["Si", 0.5, 1.0, 0.3709], ["Si", 0.6667, 0.3333, 0.3709], ["Si", 0.8333, 0.6667, 0.3709], ["Si", 0.8333, 0.1667, 0.3709], ["C", 0.1667, 0.6667, 0.3574], ["C", 0.3333, 0.0, 0.3574], ["C", 0.1667, 0.1667, 0.3574], ["C", 0.3333, 0.5, 0.3574], ["C", 0.5, 0.8333, 0.3574], ["C", 0.5, 0.3333, 0.3574], ["C", 0.6667, 0.6667, 0.3574], ["C", 0.8333, 0.0, 0.3574], ["C", 0.6667, 0.1667, 0.3574], ["C", 0.8333, 0.5, 0.3574], ["C", 0.0, 0.8333, 0.3574], ["C", 0.0, 0.3333, 0.3574], ["H", 0.1667, 0.6667, 0.3345], ["H", 0.3333, 0.0, 0.3345], ["H", 0.1667, 0.1667, 0.3345], ["H", 0.3333, 0.5, 0.3345], ["H", 0.5, 0.8333, 0.3345], ["H", 0.5, 0.3333, 0.3345], ["H", 0.6667, 0.6667, 0.3345], ["H", 0.8333, 0.0, 0.3345], ["H", 0.6667, 0.1667, 0.3345], ["H", 0.8333, 0.5, 0.3345], ["H", 0.0, 0.8333, 0.3345], ["H", 0.0, 0.3333, 0.3345], ["Si", 0.9992, 0.4996, 0.9996], ["Si", 0.1733, 0.8304, 0.0008], ["Si", 0.9987, 0.997, 0.999], ["Si", 0.1605, 0.3298, 0.997], ["Si", 0.3335, 0.667, 0.0004], ["Si", 0.3295, 0.1636, 0.9979], ["Si", 0.4951, 0.4938, 0.0019], ["Si", 0.6682, 0.8316, 0.001], ["Si", 0.4995, 0.0014, 0.0018], ["Si", 0.6652, 0.3284, 0.9998], ["Si", 0.8315, 0.6627, 0.0011], ["Si", 0.8268, 0.1607, 0.0004], ["C", 0.1666, 0.6633, 0.0142], ["C", 0.3328, 0.0003, 0.0138], ["C", 0.1644, 0.1655, 0.0119], ["C", 0.3288, 0.4967, 0.0125], ["C", 0.5013, 0.8336, 0.0135], ["C", 0.498, 0.3285, 0.0129], ["C", 0.6644, 0.6631, 0.0142], ["C", 0.8338, 0.9977, 0.0137], ["C", 0.665, 0.1651, 0.0145], ["C", 0.831, 0.4966, 0.0131], ["C", 0.002, 0.8306, 0.0123], ["C", 0.9961, 0.3301, 0.0123], ["Si", 0.1666, 0.6658, 0.0541], ["Si", 0.3331, 0.0005, 0.054], ["Si", 0.1661, 0.1668, 0.0529], ["Si", 0.3315, 0.4989, 0.0535], ["Si", 0.5004, 0.8335, 0.054], ["Si", 0.4994, 0.3318, 0.0536], ["Si", 0.6663, 0.6661, 0.0543], ["Si", 0.8338, 1.0, 0.0539], ["Si", 0.6664, 0.1666, 0.0543], ["Si", 0.8327, 0.499, 0.0537], ["Si", 0.0008, 0.8331, 0.0535], ["Si", 0.9995, 0.3326, 0.0532], ["C", 0.1667, 0.5, 0.0672], ["C", 0.3333, 0.8333, 0.0672], ["C", 0.1667, 1.0, 0.0672], ["C", 0.3333, 0.3333, 0.0672], ["C", 0.5, 0.6667, 0.0672], ["C", 0.5, 0.1667, 0.0672], ["C", 0.6667, 0.5, 0.0672], ["C", 0.8333, 0.8333, 0.0672], ["C", 0.6667, 1.0, 0.0672], ["C", 0.8333, 0.3333, 0.0672], ["C", 0.0, 0.6667, 0.0672], ["C", 0.0, 0.1667, 0.0672], ["Si", 0.1667, 0.5, 0.1078], ["Si", 0.3333, 0.8333, 0.1078], ["Si", 0.1667, 1.0, 0.1078], ["Si", 0.3333, 0.3333, 0.1078], ["Si", 0.5, 0.6667, 0.1078], ["Si", 0.5, 0.1667, 0.1078], ["Si", 0.6667, 0.5, 0.1078], ["Si", 0.8333, 0.8333, 0.1078], ["Si", 0.6667, 1.0, 0.1078], ["Si", 0.8333, 0.3333, 0.1078], ["Si", 0.0, 0.6667, 0.1078], ["Si", 0.0, 0.1667, 0.1078], ["C", 0.1667, 0.6667, 0.1212], ["C", 0.3333, 0.0, 0.1212], ["C", 0.1667, 0.1667, 0.1212], ["C", 0.3333, 0.5, 0.1212], ["C", 0.5, 0.8333, 0.1212], ["C", 0.5, 0.3333, 0.1212], ["C", 0.6667, 0.6667, 0.1212], ["C", 0.8333, 0.0, 0.1212], ["C", 0.6667, 0.1667, 0.1212], ["C", 0.8333, 0.5, 0.1212], ["C", 0.0, 0.8333, 0.1212], ["C", 0.0, 0.3333, 0.1212], ["Si", 0.1667, 0.6667, 0.1616], ["Si", 0.3333, 0.0, 0.1616], ["Si", 0.1667, 0.1667, 0.1616], ["Si", 0.3333, 0.5, 0.1616], ["Si", 0.5, 0.8333, 0.1616], ["Si", 0.5, 0.3333, 0.1616], ["Si", 0.6667, 0.6667, 0.1616], ["Si", 0.8333, 0.0, 0.1616], ["Si", 0.6667, 0.1667, 0.1616], ["Si", 0.8333, 0.5, 0.1616], ["Si", 0.0, 0.8333, 0.1616], ["Si", 0.0, 0.3333, 0.1616], ["C", 1.0, 0.5, 0.175], ["C", 0.1667, 0.8333, 0.175], ["C", 0.0, 0.0, 0.175], ["C", 0.1667, 0.3333, 0.175], ["C", 0.3333, 0.6667, 0.175], ["C", 0.3333, 0.1667, 0.175], ["C", 0.5, 0.5, 0.175], ["C", 0.6667, 0.8333, 0.175], ["C", 0.5, 1.0, 0.175], ["C", 0.6667, 0.3333, 0.175], ["C", 0.8333, 0.6667, 0.175], ["C", 0.8333, 0.1667, 0.175], ["Si", 1.0, 0.5, 0.2155], ["Si", 0.1667, 0.8333, 0.2155], ["Si", 0.0, 0.0, 0.2155], ["Si", 0.1667, 0.3333, 0.2155], ["Si", 0.3333, 0.6667, 0.2155], ["Si", 0.3333, 0.1667, 0.2155], ["Si", 0.5, 0.5, 0.2155], ["Si", 0.6667, 0.8333, 0.2155], ["Si", 0.5, 1.0, 0.2155], ["Si", 0.6667, 0.3333, 0.2155], ["Si", 0.8333, 0.6667, 0.2155], ["Si", 0.8333, 0.1667, 0.2155], ["C", 0.1667, 0.6667, 0.229], ["C", 0.3333, 0.0, 0.229], ["C", 0.1667, 0.1667, 0.229], ["C", 0.3333, 0.5, 0.229], ["C", 0.5, 0.8333, 0.229], ["C", 0.5, 0.3333, 0.229], ["C", 0.6667, 0.6667, 0.229], ["C", 0.8333, 0.0, 0.229], ["C", 0.6667, 0.1667, 0.229], ["C", 0.8333, 0.5, 0.229], ["C", 0.0, 0.8333, 0.229], ["C", 0.0, 0.3333, 0.229], ["H", 0.1667, 0.6667, 0.2519], ["H", 0.3333, 0.0, 0.2519], ["H", 0.1667, 0.1667, 0.2519], ["H", 0.3333, 0.5, 0.2519], ["H", 0.5, 0.8333, 0.2519], ["H", 0.5, 0.3333, 0.2519], ["H", 0.6667, 0.6667, 0.2519], ["H", 0.8333, 0.0, 0.2519], ["H", 0.6667, 0.1667, 0.2519], ["H", 0.8333, 0.5, 0.2519], ["H", 0.0, 0.8333, 0.2519], ["H", 0.0, 0.3333, 0.2519], ["O", 0.2573, 0.253, 0.7226], ["O", 0.4983, 0.0075, 0.9659], ["Ta", 0.7484, 0.437, 0.7249], ["O", 0.1811, 0.511, 0.7268], ["Ta", 0.855, 0.8244, 0.6475], ["O", 0.6469, 0.3875, 0.7997], ["Ta", 0.5235, 0.8055, 0.7133], ["O", 0.9881, 0.9845, 0.9639], ["O", 0.8621, 0.3053, 0.8275], ["Nd", 0.8406, 0.0117, 0.931], ["Ta", 0.7781, 0.127, 0.7554], ["Ta", 0.1531, 0.5393, 0.6503], ["O", 0.3523, 0.9595, 0.8162], ["O", 0.3086, 0.1557, 0.6209], ["O", 0.6467, 0.056, 0.8521], ["O", 0.5326, 0.2296, 0.7126], ["O", 0.4979, 0.8138, 0.8056], ["Nd", 0.168, 0.7284, 0.7235], ["O", 0.2, 0.7464, 0.7834], ["O", 0.325, 0.1603, 0.9633], ["O", 0.2654, 0.0948, 0.8694], ["O", 0.9303, 0.8073, 0.8704], ["O", 0.4903, 0.3747, 0.6712], ["O", 0.2777, 0.9205, 0.9151], ["Ta", 0.5035, 0.4225, 0.7777], ["O", 0.7562, 0.428, 0.6853], ["O", 0.4217, 0.0911, 0.6611], ["O", 0.3828, 0.8357, 0.7004], ["O", 0.0007, 0.0036, 0.6199], ["O", 0.626, 0.5056, 0.9149], ["O", 0.0613, 0.0441, 0.9061], ["O", 0.1849, 0.8687, 0.6228], ["O", 0.3092, 0.5133, 0.6655], ["O", 0.7065, 0.6841, 0.6694], ["Nd", 0.0392, 0.8333, 0.9331], ["O", 0.4337, 0.7796, 0.7512], ["O", 0.9804, 0.1267, 0.8546], ["Nd", 0.405, 0.9644, 0.8681], ["O", 0.5073, 0.5313, 0.6233], ["O", 0.8457, 0.157, 0.6208], ["O", 0.8013, 0.7789, 0.9169], ["O", 0.826, 0.2359, 0.9163], ["O", 0.5485, 0.5734, 0.8088], ["O", 0.1264, 0.6488, 0.6756], ["Ta", 0.1432, 0.8093, 0.8182], ["O", 0.5321, 0.9935, 0.6206], ["O", 0.0072, 0.4986, 0.6213], ["Ta", 0.8113, 0.0965, 0.8331], ["O", 0.5833, 0.6297, 0.8689], ["O", 0.0036, 0.5127, 0.9651], ["O", 0.6949, 0.8509, 0.6207], ["O", 0.2355, 0.9998, 0.6989], ["O", 0.6205, 0.4913, 0.7457], ["O", 0.8578, 0.0099, 0.663], ["O", 0.9229, 0.6058, 0.9073], ["O", 0.82, 0.6614, 0.9655], ["O", 0.4976, 0.4939, 0.9665], ["Ta", 0.0256, 0.1907, 0.6479], ["O", 0.7522, 0.8833, 0.8343], ["O", 0.201, 0.8311, 0.9657], ["Ta", 0.671, 0.9998, 0.6469], ["O", 0.4191, 0.7272, 0.8584], ["O", 0.0278, 0.3403, 0.668], ["Ta", 0.566, 0.7272, 0.8313], ["O", 0.6654, 0.3095, 0.9645], ["Ta", 0.4976, 0.547, 0.6649], ["Ta", 0.6478, 0.1727, 0.9355], ["O", 0.7916, 0.3039, 0.7429], ["Nd", 0.0742, 0.4383, 0.9292], ["Ta", 0.0652, 0.0081, 0.8634], ["O", 0.5911, 0.0703, 0.7716], ["O", 0.9141, 0.602, 0.7315], ["Ta", 0.6488, 0.64, 0.9447], ["O", 0.5815, 0.8478, 0.6718], ["O", 0.4998, 0.6229, 0.706], ["Ta", 0.4147, 0.612, 0.8912], ["O", 0.7983, 0.1387, 0.9659], ["O", 0.951, 0.6214, 0.8129], ["O", 0.3409, 0.688, 0.9655], ["O", 0.5308, 0.1984, 0.9099], ["O", 0.5547, 0.9621, 0.919], ["O", 0.8445, 0.6898, 0.6199], ["O", 0.2848, 0.6754, 0.9103], ["Ta", 0.3661, 0.8407, 0.9386], ["O", 0.1514, 0.3249, 0.6193], ["O", 0.0808, 0.946, 0.8243], ["Ta", 0.2216, 0.016, 0.6523], ["Ta", 0.3469, 0.1292, 0.7272], ["O", 0.7451, 0.4784, 0.8586], ["Ta", 0.1865, 0.3594, 0.7422], ["Ta", 0.8034, 0.4434, 0.8236], ["O", 0.1498, 0.3325, 0.9618], ["Ta", 0.7857, 0.624, 0.8878], ["O", 0.9945, 0.225, 0.752], ["O", 0.0213, 0.8617, 0.6658], ["O", 0.3043, 0.6604, 0.622], ["O", 0.6508, 0.3219, 0.6243], ["O", 0.6781, 0.8221, 0.9657], ["O", 0.1621, 0.1543, 0.6647], ["Nd", 0.3262, 0.224, 0.9179], ["O", 0.1775, 0.7701, 0.854], ["O", 0.8172, 0.0795, 0.7932], ["O", 0.4002, 0.2312, 0.7682], ["O", 0.3191, 0.967, 0.7502], ["Ta", 0.4113, 0.896, 0.7799], ["O", 0.2867, 0.4174, 0.8986], ["O", 0.6929, 0.1572, 0.6693], ["Ta", 0.5977, 0.2688, 0.6632], ["O", 0.3268, 0.4352, 0.7717], ["O", 0.708, 0.9781, 0.7288], ["O", 0.5288, 0.6966, 0.9228]]}, "definitions": "The barrier for holes is the channel's valence edge less the insulator's, and that for electrons is the insulator's conduction edge less the channel's. By our own rule, the glass's valence edge passes over one filled level for every 20 anions, which in oxides usually puts it 0.2 to 0.7 eV under the highest, and with nitrogen can put it further. Its conduction edge passes over up to as many empty levels that are spread over fewer than ten atoms.", "run_times": ["r²SCAN and HSE06 on the channel's crystal in our DFT code (8 atoms): 8 s on 16 vCPUs (Intel Xeon).", "melt, quench and vibrations of the glass with PET-MAD, 6 runs (99 atoms): 1,035 to 1,217 s each on 4 vCPUs (Intel Xeon).", "r²SCAN relaxation of the glass in our DFT code, 6 runs (99 atoms): 221 to 870 s each on 16 vCPUs (AMD EPYC, Intel Xeon).", "levels of the glass in our DFT code, once with HSE06 and twice with dielectric-dependent PBE0, 6 runs (99 atoms): 238 to 509 s each on 16 vCPUs (AMD EPYC, Intel Xeon).", "melt and quench of the insulator on the channel with PET-MAD, 10 runs (279 atoms): 1,312 to 2,189 s each on 16 vCPUs (AMD EPYC).", "r²SCAN relaxation of the stack in our DFT code, 10 runs (375 atoms): 216 to 638 s each on 16 vCPUs (AMD EPYC, Intel Xeon)."]}